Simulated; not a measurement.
{"property": "binding of a point defect to a dislocation", "host": "GaAs", "host_structure": "zinc-blende", "dislocation": "Lomer edge dislocation", "burgers_vector": "1/2⟨110⟩, 4.01 Å long", "line": "⟨110⟩", "glide_plane": "{001}", "core": "Ga core", "form": "5/7 ring (rings as seen along the line)", "defect": "C in place of Ga", "series": ["Substitutes for Ga, and its vacancy, at the Lomer edge dislocation (Ga core) in GaAs, by defect", "C in place of Ga at the dislocations of GaAs, by dislocation"], "definition": "The defect's energy in the perfect crystal less that at its best place found at the core, each over the same cell without it, so that a positive value means attraction. The defect is defined by the atoms added and removed, and may take any shape. The main value has the Fermi level 47% of the way up each method's own gap, which is about as near to the middle as the clean cores stay neutral in HSE06, and on each side the charge that HSE06 makes stable there, among those found. The cores' own bands keep their filling. The guest has left its site and is bonded to Ga, as when it changes places with a neighbour, both at the core and in the perfect crystal. No start had the guest and that neighbour far apart, which may be lower still.", "cell": "A periodic cell of 560 atoms, 16.0 Å long along the line, has two straight dislocations of opposite sign. Each lies 20 Å from the nearest other, and the cell was strained to cancel its mean stress, except along the line. The two cores are chemically unlike, and can carry opposite charges, which shifts each one's electrostatic potential. One dislocation takes the defect.", "method": "Plane-wave PAW DFT in our DFT code, at 0 K, with no vibrations or spin–orbit coupling. Every run has a cutoff of 330 eV (the middle of its fade, and below the program's default for many elements), with our DFT code's larger frozen core for As, and Gaussian smearing of 0.01 eV. r²SCAN relaxed the structures, at its own lattice. The values in HSE06 and a dielectric-dependent r²SCAN hybrid (8.6% exact exchange, which is 1/ε∞ in r²SCAN) are single points on those. Each supercell's energy follows our DFT code's search for lower electronic states, magnetic ones included. The reference is a perfect supercell of 576 atoms with the same length along the line. Forces are under 0.02 eV/Å, at the k-point (¼, ¼, ¼). Charged cells have Kumagai and Oba's correction, with r²SCAN's static permittivity (a mean of 13.7), and the two cells are aligned by the potential at the atoms farthest from the cores. A charge counts only where our own test finds its carriers bound to the defect, and not spread through the cell or along a core. A carrier that only a hybrid's own relaxation would trap is missed.", "search": "At the core the learned potential PET-MAD made 54 relaxations, from unlike sites and from random leaps. At each charge of the main search another learned potential relaxed 33 starts. DFT relaxed 14 structures: the lowest of those and some sites picked for their strain or bonding, and at other charges its own lowest and some with a bond opened, and some in which the guest had changed places with a neighbour, on selected bonds only. The perfect crystal was searched likewise, with 17 in DFT, some from such a change of places.", "known_errors": "This kind of calculation missed its small check against measurements. In Si, r²SCAN binds neutral O 44% and neutral B 90% more strongly than measured, and neutral Au 53% more weakly, though measurements average over sites. A weaker check of sites, mostly against images of nitride alloys, passed with 9 of 10: in eight cases in GaN, AlN and diamond (four from one experiment) r²SCAN puts the solute on the observed side of the core, as its size alone would, and in GaN it picks the dislocation that gathers more Al, but not the one that gathers more Mg. Binding energies in other hosts, and the charge levels, are unchecked. In 15 repeats, a cell with 1.8 times the atoms changed r²SCAN's binding by 0.025 eV (3%) on average, and by up to 0.08 eV (20%) for a charged dopant in GaAs. In 5, a longer line changed it by 0.016 eV (1%) on average. In 29 random cases, two searches from different seeds, one twice as wide and neither with exchanges of atoms, gave main values within 0.05 eV in 25. For a vacancy and an interstitial in SiC they differed by 0.6 and 0.7 eV (19 and 66%). In 6 cases the energy at some charge differed by over 0.1 eV, so the other charges and the levels are less sure. On 67 bindings in 14 semiconductors, r²SCAN in VASP differed by 0.024 eV (2%) on average, and at most by 0.18 eV (43%), for Cu in InP. That leaves out five in which VASP ended in another spin state, and those in which it gave no value. In 58 tests of r²SCAN, PBEsol and RPBE on small cells, these settings gave forces within 0.5% of those at 600 eV with the default cores.", "doubts": ["A charged defect's binding here includes the electrostatic potential of a charged line, which depends on the distance to the other core, and in a real crystal on its screening.", "Some of these results are doubtful; see the notes after them."], "charge": {"at_the_core": 1, "in_the_perfect_crystal": 1}, "binding_energy_eV": {"r²SCAN": 2.27, "HSE06": 2.37, "dielectric-dependent r²SCAN hybrid": 2.37}, "agreement": "All find attraction. They span 0.10 eV, or 4% of their mean size.", "by_charge": {"+1": {"r²SCAN at the core": "1 As + 3 Ga at 1.98–2.11 Å, 0.0 μB", "r²SCAN in the perfect crystal": "1 As + 3 Ga at 2.01–2.11 Å, 0.0 μB", "binding_eV": {"r²SCAN": 2.27, "HSE06": 2.37}}, "0": {"r²SCAN at the core": "leaves electrons in a band", "r²SCAN in the perfect crystal": "1 As + 3 Ga at 2.06–2.08 Å, 1.0 μB"}, "−1": {"r²SCAN at the core": "leaves electrons in a band", "r²SCAN in the perfect crystal": "3 Ga + 1 As at 2.04–2.06 Å, 0.0 μB"}, "−2": {"r²SCAN at the core": "not calculated", "r²SCAN in the perfect crystal": "3 Ga + 1 As at 2.02–2.03 Å, 1.0 μB, and metastable, as freeing carriers to a band gains 0.58 eV"}, "−3": {"r²SCAN at the core": "not calculated", "r²SCAN in the perfect crystal": "leaves electrons in a band"}}, "charge_levels": {"about": "Transitions between the charges that count, in eV above the perfect crystal's valence edge, so with no shallow, hydrogen-like ones. HSE06 has only the charges that r²SCAN makes stable, or nearly so, in or near its gap, at the core or in the crystal. The core's are given only within the window in which the clean core stays neutral, as judged by the clean array's bands and by opening a bond to trap two carriers.", "r²SCAN": {"crystal's_gap": 0.96, "in_the_perfect_crystal": {"+1/0": 0.46, "0/−1": 0.79}, "window": [0.24, 0.37], "at_the_core": "none found", "binding_eV_with_the_Fermi_level_at_the_window's_ends": [2.27, 2.27]}, "HSE06": {"crystal's_gap": 1.36, "in_the_perfect_crystal": {"+1/0": 0.75, "0/−1": 1.06}, "window": [0.28, 0.69], "at_the_core": "none found", "binding_eV_with_the_Fermi_level_at_the_window's_ends": [2.37, 2.37]}}, "by_place": {"about": "r²SCAN's binding at each unlike place that it relaxed, with the charge +1 there and in the perfect crystal. In the crystal the guest has changed places with a neighbour, so a place where it has kept its site is omitted, unless that is the best. Where the guest has left its site, x and y are its own, and the volume is that site's. ", "columns": ["x from the core's middle (Å)", "y", "the clean site's volume (% over the crystal's)", "nearest atoms", "binding (eV)"], "rows": [[1.7, -3.0, 1.9, "1 As + 3 Ga at 1.98–2.11 Å", 2.27], [0.0, -5.7, -10.6, "1 As + 3 Ga at 1.98–2.08 Å", 2.04], [1.7, -3.1, -10.6, "1 As + 3 Ga at 1.93–2.10 Å", 1.81], [2.8, 0.0, 1.9, "1 As + 3 Ga at 2.02–2.17 Å", 1.43]]}, "structures_in_r²SCAN": {"about": "Of the main states. Atoms are given in Å from the guest, with z along the line, and at the core y normal to {001}. The crystal's nearest neighbours are 2.45 Å apart. A Löwdin charge depends on its basis, and suits only a comparison of the two places.", "clean_core": {"period_ang": 4.01, "in_8.02_ang_of_line": {"rings_of_3_4_5_or_7_atoms": {"5": 4, "7": 4}, "atoms_without_their_four_usual_neighbours": {"Ga bonded to 3 As and 1 Ga": 4}}, "shortest_and_longest_bonds_ang": {"Ga–As": [2.37, 2.71], "Ga–Ga": [2.43, 2.44]}, "least_and_greatest_bond_angle_deg": [98, 133]}, "at_the_core": {"ang_from_the_core's_middle": 3.5, "side": "the extra half-plane's (compressed)", "clean_site's_Voronoi_volume_percent_over_the_crystal's": 1.9, "clean_site's_neighbours": {"As": 3, "Ga": 1}, "electron's_potential_energy_at_the_clean_site_over_the_far_atoms'_eV": 0.92, "nearest_atoms": "1 As + 3 Ga at 1.98–2.11 Å", "ang_off_its_site": 2.4, "host_atoms_that_moved_over_0.3_bonds": 1, "Lowdin_charge_e": -0.72, "moment_added_to_the_cell_muB": 0.0, "charge_correction_eV": 0.06, "shape": "The guest has left its site and is bonded to Ga, as when it changes places with a neighbour. The clean site is the one that it has left.", "atoms": ["C 0.00 0.00 0.00", "As -0.42 1.07 1.62", "Ga 1.70 -1.05 -0.05", "Ga -1.52 -1.33 -0.06", "Ga -0.43 1.14 -1.72", "As -3.52 -0.02 -0.14", "As 3.67 0.34 -0.10", "As 1.12 2.99 1.87", "As -1.70 -2.78 1.88", "Ga -2.85 1.35 -2.06", "Ga -3.07 1.19 1.87", "As -1.68 -2.74 -2.04", "As 1.11 3.02 -2.05", "As 2.12 -2.60 1.84", "As 0.10 0.05 3.84", "As 2.10 -2.55 -2.01", "As 0.11 0.09 -3.96", "Ga 3.39 1.70 1.90", "Ga 3.34 1.76 -2.09"]}, "in_the_perfect_crystal": {"nearest_atoms": "1 As + 3 Ga at 2.01–2.11 Å", "ang_off_its_site": 2.38, "host_atoms_that_moved_over_0.3_bonds": 1, "Lowdin_charge_e": -0.68, "moment_added_to_the_cell_muB": 0.0, "charge_correction_eV": 0.06, "shape": "The guest has left its site and is bonded to Ga, as when it changes places with a neighbour.", "atoms": ["C 0.00 0.00 0.00", "As 0.00 -2.01 0.00", "Ga 1.98 0.74 0.00", "Ga -0.99 0.74 -1.72", "Ga -0.99 0.74 1.72", "As 1.14 -3.11 1.98", "As -2.28 -3.11 0.00", "As 1.14 -3.11 -1.98", "As -3.39 0.10 1.97", "As -3.39 0.10 -1.97", "As 3.40 0.11 1.95", "As 3.40 0.11 -1.96", "As -0.01 0.11 3.93", "As -0.01 0.11 -3.93", "As -1.12 3.24 1.95", "As -1.12 3.24 -1.95", "As 2.25 3.24 0.00"]}}, "notes_on_the_results": {"doubts": ["In r²SCAN the clean cell would itself take up charge at that Fermi level, so the neutral line isn't the true reference there.", "So whatever happens over about 5 Å from a core may owe more to the cell than to a lone dislocation."]}, "run_times": ["r²SCAN relaxation of the host alone in the dipole's cell, with a search for lower electronic states, in our DFT code (560 atoms): 49 s on one H200.", "a search of a defect's sites and shapes, with the learned potential PET-MAD, 2 runs (560 to 576 atoms): 246 to 312 s each on 16 vCPUs (AMD EPYC).", "r²SCAN relaxation of the defect in the dipole's cell, with a search for lower electronic states, in our DFT code, 14 runs (560 atoms): 47 to 87 s each on one H100.", "relaxations with a learned potential, and not DFT, 8 runs (560 to 576 atoms): 2 to 8 s each on one shared H100.", "r²SCAN relaxation of the host after the guest has left, in the dipole's cell, with a search for lower electronic states, in our DFT code (560 atoms): 120 s on one H100.", "HSE06 single point of the defect in the dipole's cell, with a search for lower electronic states, in our DFT code (560 atoms): 92 s on one H100.", "HSE06 single point of the host alone in the dipole's cell, with a search for lower electronic states, in our DFT code (560 atoms): 83 s on one H200.", "r²SCAN relaxation of carriers that the clean core traps, in the dipole's cell, with a search for lower electronic states, in our DFT code, 2 runs (560 atoms): 45 to 52 s each on one H200.", "HSE06 single point of carriers that the clean core traps, in the dipole's cell, with a search for lower electronic states, in our DFT code (560 atoms): 82 s on one H200.", "dielectric-dependent r²SCAN hybrid single point of the defect in the dipole's cell, with a search for lower electronic states, in our DFT code (560 atoms): 123 s on one H100.", "dielectric-dependent r²SCAN hybrid single point of the host alone in the dipole's cell, with a search for lower electronic states, in our DFT code (560 atoms): 116 s on one H200.", "r²SCAN relaxation of the host alone in the perfect supercell, with a search for lower electronic states, in our DFT code (576 atoms): 41 s on one H100.", "r²SCAN relaxation of the defect in the perfect supercell, with a search for lower electronic states, in our DFT code, 7 runs (576 atoms): 44 to 136 s each on one H200.", "r²SCAN relaxation of the defect in the perfect supercell, with a search for lower electronic states, in our DFT code, 10 runs (576 atoms): 45 to 163 s each on one H100.", "HSE06 single point of the defect in the perfect supercell, with a search for lower electronic states, in our DFT code, 3 runs (576 atoms): 92 to 110 s each on one H100.", "HSE06 single point of the host alone in the perfect supercell, with a search for lower electronic states, in our DFT code (576 atoms): 87 s on one H200.", "dielectric-dependent r²SCAN hybrid single point of the defect in the perfect supercell, with a search for lower electronic states, in our DFT code (576 atoms): 124 s on one H100.", "dielectric-dependent r²SCAN hybrid single point of the host alone in the perfect supercell, with a search for lower electronic states, in our DFT code (576 atoms): 114 s on one H200."]}